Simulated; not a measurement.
{"formula": "Hf3Ru2Pt", "space_group": "P4/mmm", "property": "Bader charges", "method": {"name": "r²SCAN, with Bader's analysis of the density", "program": "our DFT code", "known_error": "In our tests on over 100 crystals, our DFT code's and VASP's mean charges of an element differed by 0.01 e in the median, and by about 0.3 e at most, in perchlorates, where our DFT code's match a calculation with all the electrons."}, "notes": ["Sites are numbered by element in the order of the structure's list, and are given only where an element's atoms differ by 0.05 e or more.", "A Bader charge is not an oxidation state: in a salt it's usually smaller, and in an alloy it also counts how the atoms share the space.", "Our own script averages the atoms' charges, and gives any maximum of the density on a bond between two like atoms of a non-metal or metalloid to those atoms.", "Electrons between the atoms, as in an electride, count as an atom's unless the density has a maximum there.", "The values leave out spin–orbit coupling."], "values": {"mean_charges_e": {"Hf": 1.63, "Ru": -1.59, "Pt": -1.7}, "charges_of_unlike_sites_e": {"Hf1": 1.56, "Hf2": 1.67}, "mean_basin_volumes_Å3": {"Hf": 12.9, "Ru": 21.1, "Pt": 22.9}}, "structure": {"cell": {"a": 3.221, "c": 10.014}, "sites": [["Hf", "1a", 0, 0, 0], ["Hf", "2g", 0, 0, 0.3261], ["Ru", "2h", 0.5, 0.5, 0.1638], ["Pt", "1d", 0.5, 0.5, 0.5]], "relaxed_in": "r²SCAN", "starting_structure": "a calculated one from the Alexandria database"}, "ground_state": {"method": "r²SCAN", "program": "our DFT code", "energy_above_hull_meV_per_atom": 103, "magnetic_order": "none"}, "run_times": {"this_property": ["Our DFT code, r²SCAN single point with Bader charges (6 atoms, 864 k-points): 41 s on 4 vCPUs (Intel Xeon)."]}}